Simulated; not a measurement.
{"formula": "Sc3CrO6", "space_group": "R-3", "property": "the optical frequencies, with the atoms that move in each", "method": {"name": "lattice dynamics at Γ, starting from the crystal as relaxed in BLYP", "program": "our DFT code", "run_in": "BLYP", "as_run": ["Our DFT code calculated the vibrations at Γ by perturbation theory in BLYP, for the relaxed crystal, in its magnetic order and averaged over that order's domains."], "in_general": "The harmonic frequencies at the zone centre of the primitive cell are calculated in the ground state's own method and magnetic order, for a metal or an insulator. They leave out the longitudinal shift, anharmonicity and the rest of the zone, so they can't show that a crystal is stable. Against 15 or more crystals' measurements, r²SCAN's and HSE06's highest frequency was typically 2 or 3% off, more if soft. Our DFT code gives the force constants, or VASP the forces on displaced atoms, from which our own scripts take them. The scripts impose the crystal's symmetry and the acoustic sum rule, and find the modes."}, "notes": ["Our DFT code calculated the vibrations at Γ by perturbation theory in BLYP, for the relaxed crystal, in its magnetic order and averaged over that order's domains."], "values": {"lowest_optical_vibration_at_Γ_in_cm⁻¹": 161, "highest_vibration_at_Γ_without_the_longitudinal_shift_in_cm⁻¹": 648}, "structure": {"cell": {"a": 8.9, "c": 10.37}, "sites": [["Sc", "18f", 0.0424, 0.2667, 0.2054], ["Cr", "3a", 0, 0, 0], ["Cr", "3b", 0, 0, 0.5], ["O", "18f", 0.0254, 0.2092, 0.4009], ["O", "18f", 0.0271, 0.1864, 0.8781]], "relaxed_in": "BLYP", "starting_structure": "a calculated one from the Alexandria database"}, "notes_on_the_results": {"notes": ["Optical vibrations at Γ in cm⁻¹, each with the element that has the largest share of its kinetic energy: 161 (×2, 60% Sc), 168 (57% Sc), 200 (94% Sc), 206 (×2, 42% Sc), 220 (×2, 93% Sc), 224 (64% Sc), 236 (95% Sc), 254 (×2, 56% O), 262 (61% Cr), 285 (×2, 47% O), 292 (64% O), 296 (×2, 62% O), 300 (×2, 43% Sc), 320 (60% O), 324 (74% O), 336 (×2, 57% O), 343 (×2, 71% O), 351 (88% O), 366 (×2, 70% Sc), 368 (×2, 57% O), 369 (69% O), 372 (88% O), 386 (61% O), 389 (×2, 84% O), 400 (×2, 64% O), 409 (88% O), 415 (95% O), 427 (×2, 75% O), 430 (60% O), 474 (×2, 95% O), 489 (×2, 92% O), 496 (76% O), 528 (×2, 99% O), 554 (97% O), 592 (×2, 91% O), 594 (×2, 97% O), 619 (96% O), 648 (98% O). In a polar crystal these are the transverse frequencies.", "Each element's frequency in cm⁻¹, if one of its atoms moved in every primitive cell, all in step, with the other atoms held, as a root mean square over sites and directions: Sc 285, Cr 311 and O 431. The root mean square of all the frequencies at Γ, with the three acoustic ones as zero, is 381 cm⁻¹."]}, "run_times": {"this_calculation": ["Our DFT code, BLYP DFPT Γ-point phonons with their ground state (40 atoms, 50 k-points, spin-polarised): 77 min on 16 vCPUs (AMD EPYC)."]}}